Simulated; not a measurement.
{"formula": "LaNb7O12", "space_group": "P2_1/c", "property": "point defect", "of": {"defect": "C on O's site", "site": ["O", "2c", 0, 0, 0.5]}, "method": {"name": "r²SCAN supercell at one k-point, searched from several starting structures in PBEsol, corrected for its size, and set against HSE06's band edges", "program": "VASP 6.6.1, with our DFT code for the band edges and the permittivity, and pydefect 0.10.1 for the correction", "known_error": "Twenty-four acceptors' levels were 0.26 eV from measured ones on average, and mostly too deep; formation energies were 0.5 eV off for Schottky and Frenkel pairs, nearly all in halides, and a like calculation of neutral oxygen vacancies was 0.8 eV off."}, "notes": ["O₂ is taken as no richer than at 1000 K and 1 bar, and all else is at 0 K."], "caution": "Some of these results are doubtful; see the notes after them.", "structure": {"cell": {"a": 10.797, "b": 9.226, "c": 10.341, "beta": 104.35}, "sites": [["La", "4e", 0.3335, 0.017, 0.0508], ["Nb", "4e", -0.0001, 0.1146, 0.8398], ["Nb", "4e", 0.1489, 0.6273, 0.9613], ["Nb", "4e", 0.1553, 0.1254, 0.6176], ["Nb", "4e", 0.2799, 0.1159, 0.4075], ["Nb", "4e", 0.2824, 0.6235, 0.2324], ["Nb", "4e", 0.4118, 0.6343, 0.0319], ["Nb", "4e", 0.419, 0.1192, 0.6846], ["O", "2a", 0, 0, 0], ["O", "2c", 0, 0, 0.5], ["O", "4e", 0.0043, 0.2323, 0.6839], ["O", "4e", 0.1363, 0.741, 0.621], ["O", "4e", 0.1388, 0.5056, 0.7839], ["O", "4e", 0.1508, 0.0089, 0.7937], ["O", "4e", 0.1508, 0.236, 0.9541], ["O", "4e", 0.2809, 0.7291, 0.4208], ["O", "4e", 0.2912, 0.2313, 0.2206], ["O", "4e", 0.4139, 0.7304, 0.6873], ["O", "4e", 0.4238, 0.2491, 0.0186], ["O", "4e", 0.4292, 0.502, 0.3562], ["O", "4e", 0.4309, 0.5007, 0.8621]], "relaxed_in": "r²SCAN", "starting_structure": "a calculated one from the Materials Project"}, "values": {"host_band_gap_eV": 1.21, "stable_charges": [0, -2], "further_charges_may_be_stable": true, "transition_levels": [{"charges": "0/-2", "above_valence_band_eV": null, "below_conduction_band_eV": null}], "formation_energy_with_fermi_level_at_valence_band_top_eV": {"0": 2.04, "-2": null}, "formation_energy_with_fermi_level_in_mid_gap_eV": 2.04, "growth_for_these_energies": {"favours_the_defect": "most", "chemical_potentials_from_elements_at_0_K_eV": {"C": -0.48, "O": -3.75}, "in_equilibrium_with": ["solid LaNb₃O₆ from our own calculations", "solid Nb₆C₅ from the Materials Project", "solid NbO₂ from the Materials Project"]}}, "ground_state": {"method": "r²SCAN", "program": "our DFT code", "energy_above_hull_meV_per_atom": 0, "magnetic_order": "none"}, "notes_on_the_results": {"notes": ["Charges from 0 to −2 were calculated, in a supercell of 80 atoms whose images lie 9.2 Å apart. There, at one mean-value k-point, away from Γ, VASP relaxed nine defect structures with PBEsol, and then, with r²SCAN, the best at each charge that the defect held. A relaxation stops, often at its first step in the second functional, once it is predicted to gain under 4 meV more in the first or 8 meV in the second, and that gain is counted. One that runs out of steps may have up to 50 meV left. The size correction (after Kumagai and Oba) uses a static permittivity of 24 to 39 by axis. Of three sites it is on the one that is lowest at a charge of −2, by 0.67 and 1.63 eV in PBEsol. Its other charges were started only there, and on another site its levels may differ. Of the 13 sites that O has, only three were calculated.", "Aligned by the mean electrostatic potential, HSE06's valence-band top lies 0.33 eV below r²SCAN's, and its conduction-band bottom 0.26 eV above r²SCAN's, whose gap is 0.61 eV with the supercell's settings. Unless it is said below, a deep level stays put while those edges move, so its depth changes by that edge's shift.", "The level (0/−2) isn't settled: at a charge of −1, not every starting structure settled in the search for a distortion that traps its hole. The charge of 0 may not be stable at all, since the state at a charge of −1 may lie lower.", "At a charge of −2, it has 4 Nb at 2.08 to 2.10 Å, where O had 4 Nb at 2.11 to 2.15 Å. At a charge of 0, it has 4 Nb at 2.08 to 2.11 Å, where O had 4 Nb at 2.11 to 2.15 Å.", "No run was made at a positive charge, since the search stops where PBEsol shows no level of the defect's own for more holes, so such a state isn't ruled out. Not every starting structure settled in the search for a distortion that traps a hole at a charge of −2, so a lower state at a charge of −1 may have been missed.", "These further numbers aren't settled. A state at a charge of −1 isn't counted, since a carrier might trap itself more deeply. If it is counted, then by r²SCAN's own states, at 0, −1 and −2, the metastable (−1/−2) lies 0.60 eV below the conduction-band bottom. A carrier in a wide orbital is counted from its band edge there, and moves with it from r²SCAN to HSE06. The energy of so spread an electron depends on the cell. At its one k-point, the perfect crystal's lowest empty level lies 0.01 eV above the conduction-band bottom.", "A charge of −1 may be stable too, since there is only a bound on its energy.", "These numbers aren't settled, and are only for information. With the Fermi level at the valence-band top, the formation energy came out at 3.67 eV at a charge of −2. Counted from the valence-band top, the runs put the level (0/−2) at 0.81 eV.", "The energy at a charge of −2 and the levels beside it aren't settled, since they turn on whether one of its orbitals shifts with a band edge from r²SCAN to HSE06. Only the nearest neighbours are listed, so longer bonds may be left out.", "The remaining notes are on the crystal's structure and ground state.", "At its size, the gap in r²SCAN is typically 20 to 40% too narrow, by our tests, and can be under half the real one."]}, "run_times": {"this_property": ["Our DFT code, r²SCAN single point (80 atoms, 12 k-points): 94 s on 4 vCPUs (Intel Xeon Platinum 8488C).", "Our DFT code, HSE06 single point (80 atoms, 6 k-points): 5.6 min on 32 vCPUs (AMD EPYC).", "Our DFT code, r²SCAN single point with band energies (80 atoms, 24 k-points, bands at 4 k-points): 76 s on 4 vCPUs (Intel Xeon 6975P-C).", "Our DFT code, r²SCAN DFPT Γ-point phonons, permittivity and Born charges with their ground state (80 atoms, 36 k-points, further k-points of its own for the field's response): 46 s on one H100 GPU.", "pydefect, finite-size charge corrections, 8 runs: 2 to 3 s each on 4 vCPUs, summing to 20 s.", "Its runs, timed or not, include those on the perfect crystal, and any on an element, but not those behind its hull of competing phases."]}}